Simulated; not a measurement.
{"formula": "C38H34N6O2", "space_group": "P-1", "property": "refractive index and optical absorption", "method": {"name": "r²SCAN+rVV10 by independent particles, moved to HSE06's gap, without excitons, local fields, phonons or spin–orbit coupling", "program": "dft", "known_error": "In our tests on three crystals of molecules or rare-gas atoms the refractive index was 6 to 9% too high, partly because their relaxed cells are denser than the measured ones."}, "notes": ["Local fields, which are strong in a molecule or a molecular ion, would lower the index most along its bonds, and can halve the birefringence, though they hardly changed a carbonate's.", "The onsets rest on HSE06's gap, which is too narrow in such crystals, and leave out excitons, which lower a real edge and so take back much of that error, or reverse it. In our two tests, that gap lay 0.3 and 0.4 eV above the measured edge of absorption.", "Coordinates of k are in the reciprocal axes of the conventional cell."], "caution": "Some of these results are doubtful; see the notes after them.", "structure": {"cell": {"a": 9.214, "b": 9.127, "c": 9.405, "alpha": 103.16, "beta": 90.52, "gamma": 94.2}, "sites": [["C", "2i", 0.0026, 0.3009, 0.2447], ["C", "2i", 0.0089, 0.4578, 0.2807], ["C", "2i", 0.1087, 0.227, 0.3017], ["C", "2i", 0.1139, 0.7948, 0.8553], ["C", "2i", 0.1204, 0.54, 0.3721], ["C", "2i", 0.2081, 0.6442, 0.0137], ["C", "2i", 0.2236, 0.2138, 0.8456], ["C", "2i", 0.2214, 0.3094, 0.3909], ["C", "2i", 0.2274, 0.4663, 0.4263], ["C", "2i", 0.2105, 0.9538, 0.4993], ["C", "2i", 0.3131, 0.5621, 0.0549], ["C", "2i", 0.3481, 0.6864, 0.8176], ["C", "2i", 0.3676, 0.1778, 0.8262], ["C", "2i", 0.3677, 0.0578, 0.0388], ["C", "2i", 0.4347, 0.0872, 0.9132], ["C", "2i", 0.4417, 0.2217, 0.713], ["C", "2i", 0.4309, 0.973, 0.1233], ["C", "2i", 0.4423, 0.5411, 0.9772], ["C", "2i", 0.4558, 0.6049, 0.8546], ["H", "2i", 0.0728, 0.4818, 0.7606], ["H", "2i", 0.0662, 0.8536, 0.9563], ["H", "2i", 0.1025, 0.1043, 0.2756], ["H", "2i", 0.1072, 0.6646, 0.0706], ["H", "2i", 0.1229, 0.6618, 0.4028], ["H", "2i", 0.1678, 0.8775, 0.8021], ["H", "2i", 0.1454, 0.894, 0.402], ["H", "2i", 0.1381, 1.0183, 0.5765], ["H", "2i", 0.2652, 0.1053, 0.0711], ["H", "2i", 0.3049, 0.2525, 0.4339], ["H", "2i", 0.2922, 0.5164, 0.1498], ["H", "2i", 0.2915, 0.0332, 0.4673], ["H", "2i", 0.3153, 0.5306, 0.4959], ["H", "2i", 0.3539, 0.7417, 0.7273], ["H", "2i", 0.3554, 0.8104, 0.5058], ["H", "2i", 0.3768, 0.9541, 0.2203], ["H", "2i", 0.4492, 0.406, 0.2125], ["O", "2i", 0.2776, 0.853, 0.5687], ["N", "2i", 0.1025, 0.2417, 0.8633], ["N", "2i", 0.227, 0.7063, 0.897], ["N", "2i", 0.5083, 0.2601, 0.6211]], "relaxed_in": "r²SCAN+rVV10", "starting_structure": "a measured one from the Crystallography Open Database"}, "values": {"refractive_index_at_long_wavelengths": 2.1, "electronic_permittivity": 4.41, "refractive_index_at_589_nm": 2.15, "refractive_index_at_589_nm_by_polarisation": {"at 22° from b": 1.58, "at 41° from c": 1.93, "at 43° from a": 2.77}, "birefringence_at_long_wavelengths": 0.681, "birefringence_at_589_nm": 1.192, "abbe_number": null, "onset_of_direct_absorption_at_1_per_μm_eV": 0.9, "onset_above_band_gap_eV": 0.0, "onset_of_direct_absorption_at_10_per_μm_eV": 0.91, "direct_absorption_at_589_nm_per_μm": 0.76, "efficiency_of_an_ideal_solar_cell_0.5_μm_thick_by_direct_absorption_percent": 14.5}, "ground_state": {"method": "r²SCAN+rVV10", "program": "dft", "energy_above_hull_meV_per_atom": 233, "magnetic_order": "none"}, "notes_on_the_results": {"notes": ["Every transition is moved up by 0.35 eV, which makes the least direct gap 0.90 eV, as in HSE06. That is also its band gap.", "The transition across r²SCAN+rVV10's least direct gap, at the zone-boundary point k = (0.5, 0, −0.5), is weak: its Kane energy 2|p|²/m is 0.32 eV, as a mean over polarisations. The first transition at that point whose mean Kane energy is 1 eV or more lies 2.76 eV higher. But absorption is strong just above that gap, so the transition across the least direct gap doesn't describe the edge.", "Some polarisation reaches 1 per μm at 0.90 eV, but from 1.40 to 2.09 eV none does, and only at 3.35 eV do they all. The first polarisation lies at 5° from b and the last at 52° from b, 47° apart. In between, the strongest absorption falls back to 0.00 per μm, at 1.53 eV.", "Up to 8 eV, the mean ε₂, smoothed by 0.1 eV, has 8 peaks, of which the lowest in energy and the most prominent are 4.6 at 1.0 eV, 1.4 at 2.9 eV, 2.5 at 3.8 eV and 6.3 at 5.8 eV.", "Light of 589 nm lies above the direct gap, so the index there is the real part of a complex one, which we haven't tested and which can change fast with the wavelength. The mean index rises by 0.0159 from 656 to 486 nm, for an Abbe number of 73.0, which doesn't count, since the crystal absorbs at or near those wavelengths.", "Sunlight (AM1.5G) offers 52.1 mA/cm² above the band gap of 0.90 eV, of which a film 500 nm thick on a mirror, with no reflection at its front, absorbs 26.5. With only the radiative loss of a perfect absorber with that gap, a film's efficiency would be 14.5%.", "A weaker band lies below the main absorption, and the onset at 1 per μm may be either's.", "The remaining notes are on the crystal's structure and ground state.", "Its volume ends 5% smaller than in the measured structure from which it began. The calculation leaves out thermal and zero-point expansion.", "In our tests on crystals of molecules, so narrow a gap in r²SCAN+rVV10 was typically 25 to 40% narrower than HSE06's, which may itself be too narrow."]}, "run_times": {"this_property": ["HSE06 single point with band energies (80 atoms, 12 k-points, bands at 7 k-points): 53 s on 32 vCPUs (Intel Xeon).", "r²SCAN+rVV10 single point with independent-particle optics (80 atoms, 48 k-points, 303 bands, k·p interpolation between the k-points): 4.0 min on 16 vCPUs (Intel Xeon).", "r²SCAN+rVV10 single point with independent-particle optics (80 atoms, 48 k-points, 1 k-point for the optics, 95 empty bands): 95 s on 16 vCPUs (Intel Xeon).", "Together these used 2.0 vCPU-hours."]}}